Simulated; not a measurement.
{"formula": "C18H17N3O", "space_group": "P2_1", "property": "relaxed structure and formation energy", "method": {"name": "r²SCAN+rVV10", "program": "dft", "known_error": "On molecular and organic crystals with hydrogen in our tests, none with a Hubbard U, it put 14 formation energies 0.1 eV per atom below their measured enthalpies, and made volumes 5% too small, on average. Its competing phases and elements may have used any of our builds. Put on one zero, their energies agreed within 0.13 meV per atom in nine of ten, but about one magnetic run in fifty ended in another state."}, "notes": ["The hull is built from a list of measured and predicted phases of these elements, in the same method. Most of those were relaxed by a learned potential and then loosely by DFT, which in a few left the potential's cell as it was.", "The formation energy leaves out zero-point energy, which matters with so much hydrogen, and in our tests those of compounds rich in N–H bonds lay 0.06 to 0.19 eV per atom below their measured enthalpies.", "The cohesive energy is relative to free atoms, and not to free molecules.", "An organic compound can lie far above the hull and still keep, since its bonds change only over high barriers.", "The groups are judged by their atoms' distances, and leave out bonds to metals.", "A label such as C1 counts that element's sites, in the structure's order.", "The formation energy is relative to graphite, H₂ molecules, O₂ molecules and N₂ molecules.", "Our list of phases has no other structure of this formula, so none was compared.", "In a crystal of molecules, the gap in r²SCAN+rVV10 was typically 35 to 45% narrower than by G₀W₀ in our tests."], "values": {"formation_energy_eV_per_atom": -0.077, "energy_above_hull_meV_per_atom": 168, "cohesive_energy_eV_per_atom": 5.1, "band_gap_eV": 2.9, "gap_is_direct": false, "least_direct_gap_eV": 2.92, "density_g_per_cm3": 1.37, "volume_Å3_per_atom": 9.07, "magnetic_order": "none", "covalent_groups_of_non_metals_per_formula_unit": {"C18H17N3O": 1}, "dimensions_of_bonding": 0, "is_polar": true, "nearest_neighbours_Å": {"H–N": 1.01, "C–H": 1.08, "C–O": 1.24, "C–N": 1.29, "C–C": 1.38}, "neighbours": {"C1, C2, C3, C4, C7, C8, C10, C12 and C16": "1 H at 1.08 to 1.09 Å and 2 C at 1.38 to 1.40 Å (C–C–C 120 to 121°)", "C5, C11 and C13": "3 C at 1.39 to 1.51 Å", "C6 and C9": "2 H at 1.09 to 1.10 Å (106 to 107° apart) and 2 C at 1.51 to 1.53 Å (C–C–C 108 to 114°)", "C14": "1 H at 1.09 Å, 1 N at 1.47 Å and 2 C at 1.51 and 1.55 Å", "C15": "1 H at 1.10 Å and 3 C (1 at 1.51, 1 at 1.52 and 1 at 1.55 Å)", "C17": "1 N at 1.29 Å and 2 C at 1.45 and 1.51 Å", "C18": "1 O at 1.24 Å and 2 N at 1.35 and 1.37 Å", "H1, H2, H3, H4, H5, H6, H7, H8, H9, H10, H11, H12, H13, H14 and H15": "1 C at 1.08 to 1.10 Å", "H16": "1 N at 1.02 Å, facing 1 O at 1.81 Å (N–H···O 171°)", "H17": "1 N at 1.01 Å, with 1 N to the side at 2.30 Å (N–H···N 102°)", "O": "1 C at 1.24 Å", "N1": "1 C at 1.29 Å and 1 N at 1.38 Å (C–N–N 107°)", "N2": "2 C at 1.37 and 1.47 Å and 1 N at 1.38 Å", "N3": "2 H at 1.01 and 1.02 Å (123° apart) and 1 C at 1.35 Å"}, "lowest_mixture_of_other_formulas": [{"formula": "C", "share_of_atoms": 0.423}, {"formula": "NH3", "space_group": "P2_13", "share_of_atoms": 0.205, "formation_energy_eV_per_atom": -0.365, "structure_is_from": "the Materials Project"}, {"formula": "CH4", "space_group": "I-43m", "share_of_atoms": 0.192, "formation_energy_eV_per_atom": -0.258, "structure_is_from": "the Materials Project"}, {"formula": "NH3·H2O", "space_group": "Pbca", "share_of_atoms": 0.179, "formation_energy_eV_per_atom": -0.675}], "energy_above_that_mixture_meV_per_atom": 168}, "structure": {"cell": {"a": 7.765, "b": 6.849, "c": 13.663, "beta": 103.23}, "sites": [["C", "2a", 0.0242, 0.0077, 0.3232], ["C", "2a", 0.0767, 0.1821, 0.5813], ["C", "2a", 0.09, 0.6897, 0.3975], ["C", "2a", 0.1428, 0.5, 0.656], ["C", "2a", 0.1413, 0.8524, 0.3496], ["C", "2a", 0.1725, 0.6351, 0.1685], ["C", "2a", 0.1934, 0.3376, 0.6081], ["C", "2a", 0.1994, 0.7495, 0.9006], ["C", "2a", 0.2024, 0.5833, 0.0651], ["C", "2a", 0.229, 0.9088, 0.8437], ["C", "2a", 0.2362, 0.7582, 0.0053], ["C", "2a", 0.2992, 0.081, 0.8914], ["C", "2a", 0.3074, 0.9323, 0.053], ["C", "2a", 0.3215, 0.8501, 0.326], ["C", "2a", 0.3257, 0.7613, 0.2225], ["C", "2a", 0.3396, 0.0917, 0.9952], ["C", "2a", 0.3419, 0.9409, 0.1616], ["C", "2a", 0.4414, 0.1768, 0.3906], ["H", "2a", 0.0655, 0.1365, 0.2883], ["H", "2a", 0.0483, 0.7151, 0.1609], ["H", "2a", 0.0905, 0.4999, 0.0218], ["H", "2a", 0.1145, 0.0575, 0.5419], ["H", "2a", 0.1454, 0.6155, 0.8635], ["H", "2a", 0.1827, 0.5701, 0.4198], ["H", "2a", 0.1617, 0.5023, 0.2111], ["H", "2a", 0.1947, 0.9016, 0.7622], ["H", "2a", 0.2329, 0.6223, 0.6751], ["H", "2a", 0.3201, 0.3339, 0.5879], ["H", "2a", 0.318, 0.4868, 0.0756], ["H", "2a", 0.3197, 0.2069, 0.8472], ["H", "2a", 0.3975, 0.2226, 0.0334], ["H", "2a", 0.4119, 0.7745, 0.387], ["H", "2a", 0.4492, 0.6782, 0.2296], ["H", "2a", 0.4656, 0.9517, 0.5776], ["H", "2a", 0.4982, 0.3806, 0.2941], ["O", "2a", 0.4364, 0.1294, 0.4774], ["N", "2a", 0.3832, 0.0965, 0.2152], ["N", "2a", 0.3909, 0.0463, 0.3136], ["N", "2a", 0.4965, 0.3526, 0.3661]], "relaxed_in": "r²SCAN+rVV10", "before_relaxation": {"source": "a measured one from the Crystallography Open Database", "space_group": "P2_1", "cell": {"a": 7.902, "b": 7.004, "c": 13.736, "beta": 102.38}, "sites": [["C", "2a", 0.0251, 0, 0.3215], ["C", "2a", 0.0752, 0.1871, 0.5803], ["C", "2a", 0.09, 0.6941, 0.3993], ["C", "2a", 0.1402, 0.4919, 0.6586], ["C", "2a", 0.1409, 0.8503, 0.35], ["C", "2a", 0.1744, 0.6402, 0.1687], ["C", "2a", 0.1895, 0.3366, 0.6096], ["C", "2a", 0.202, 0.7642, 0.9015], ["C", "2a", 0.2036, 0.5937, 0.0643], ["C", "2a", 0.2309, 0.9205, 0.8469], ["C", "2a", 0.2359, 0.7678, 0.0061], ["C", "2a", 0.2987, 0.087, 0.8947], ["C", "2a", 0.3053, 0.9365, 0.0538], ["C", "2a", 0.32, 0.847, 0.3266], ["C", "2a", 0.3253, 0.7636, 0.2225], ["C", "2a", 0.3368, 0.0955, 0.9983], ["C", "2a", 0.3395, 0.9421, 0.1631], ["C", "2a", 0.4383, 0.1673, 0.3921], ["H", "2a", 0.0589, 0.1079, 0.2884], ["H", "2a", 0.0637, 0.7098, 0.1633], ["H", "2a", 0.1006, 0.5256, 0.0263], ["H", "2a", 0.1092, 0.0803, 0.5464], ["H", "2a", 0.1578, 0.6505, 0.8677], ["H", "2a", 0.1684, 0.5914, 0.4192], ["H", "2a", 0.1686, 0.5208, 0.2064], ["H", "2a", 0.2045, 0.9146, 0.7761], ["H", "2a", 0.2194, 0.5937, 0.6789], ["H", "2a", 0.3023, 0.3321, 0.5959], ["H", "2a", 0.3041, 0.5066, 0.0709], ["H", "2a", 0.319, 0.1948, 0.8568], ["H", "2a", 0.384, 0.2088, 0.0313], ["H", "2a", 0.4018, 0.7752, 0.3796], ["H", "2a", 0.4348, 0.6888, 0.2285], ["H", "2a", 0.4776, 0.9267, 0.5865], ["H", "2a", 0.4864, 0.3668, 0.3044], ["O", "2a", 0.4369, 0.1186, 0.4784], ["N", "2a", 0.3792, 0.0936, 0.2162], ["N", "2a", 0.3886, 0.0397, 0.3155], ["N", "2a", 0.488, 0.34, 0.3672]]}}, "measured": ["Measured at 123 K: a = 7.902 Å, b = 7.004 Å, c = 13.736 Å and β = 102.38° (Oloo et al., Acta Crystallographica E, 2004; COD 2203456). The relaxed volume is 4.7% smaller. In the measured cell, the relaxed fractional coordinates put every atom but H within 0.12 Å of its measured place, and every H within 0.27 Å. A measured place of H is often rough, above all where it was found with X-rays, which hardly see H and put it too near the atom that it is bonded to."], "notes_on_the_results": {"notes": ["DFT reaches this structure both by itself and after a learned potential has taken the relaxation's first steps. No distortion of lower symmetry was looked for, except any that an order of spins or orbitals brings, so the crystal may be unstable against one.", "The strongest bonds, judged by their lengths, form separate C₁₈H₁₇ON₃ groups, and the shortest contact between those is H–O at 1.81 Å. Between atoms other than H it is O–N at 2.82 Å.", "No moments survive from a start with parallel spins.", "The band gap is indirect, from the zone-boundary point k = (0, 0, 0.5) to a point near k = (0.5, 0.26, −0.5). The least direct gap lies at a point near k = (0.39, 0.11, −0.28). Here k is in the reciprocal axes of the conventional cell."]}, "run_times": {"relaxation_and_ground_state": ["The learned potential PET-MAD, first guess at the structure, which DFT may not use (78 atoms): 65 s on 4 vCPUs (AMD EPYC).", "r²SCAN+rVV10 single point, 2 runs (78 atoms, 12 k-points, spin-polarised): 14 to 19 s each on 16 vCPUs (AMD EPYC).", "r²SCAN+rVV10 relaxation, 4 runs (78 atoms): from 10 s (18 k-points, 2 steps) to 40 s (12 k-points, 15 steps) on 16 vCPUs (AMD EPYC), summing to 1.8 min.", "r²SCAN+rVV10 single point with band energies, 2 runs (78 atoms, 18 k-points): 18 s (bands at 34 k-points) and 42 s (bands at 61 k-points) on 16 vCPUs (AMD EPYC).", "Together these used 57 vCPU-minutes."]}}